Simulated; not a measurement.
{"formula": "AgMg2InSe4", "space_group": "Cm", "property": "point defect", "of": {"defect": "In vacancy"}, "method": {"name": "HSE06 supercell at one k-point, with the atoms held where r²SCAN+rVV10 left them after a search in PBEsol, and corrected for its size", "program": "VASP 6.6.1, with our DFT code for the band gap and the permittivities, and pydefect 0.10.1 for the correction"}, "notes": ["Charges from +1 to −3 were calculated, in a supercell of 48 atoms whose images lie 10.1 Å apart. There, at one mean-value k-point, away from Γ, VASP relaxed 29 defect structures with PBEsol, and then, with r²SCAN+rVV10, the best at each charge that the defect held. A relaxation stops, often at its first step in the second functional, once it is predicted to gain under 4 meV more in the first or 8 meV in the second, and that gain is counted. One that runs out of steps may have up to 50 meV left. The size correction (after Kumagai and Oba) uses a static permittivity of 8.3 to 9.8 by axis.", "The remaining notes are on the crystal's structure and ground state.", "r²SCAN+rVV10 puts Cu's and Ag's filled d levels too high, so such a compound's gap is typically 0.6 to 1.1 eV too narrow, and can close."], "caution": "Some of these results are doubtful; see the notes after them.", "structure": {"cell": {"a": 15.444, "b": 4.238, "c": 7.34, "beta": 117.11}, "sites": [["Ag", "2a", 0, 0, 0], ["Mg", "2a", 0.2277, 0, 0.5757], ["Mg", "2a", 0.7388, 0, 0.0929], ["In", "2a", 0.4761, 0, 0.52], ["Se", "2a", 0.1876, 0, 0.2022], ["Se", "2a", 0.413, 0, 0.7843], ["Se", "2a", 0.6687, 0, 0.6945], ["Se", "2a", 0.9296, 0, 0.2799]], "relaxed_in": "r²SCAN+rVV10", "starting_structure": "a calculated one, made by putting other elements into a structure from the Materials Project or the Crystallography Open Database and relaxing it with the learned potential PET-OMat"}, "values": {"host_band_gap_eV": 1.16, "stable_charges": null, "transition_levels": [{"charges": "+1/-1", "above_valence_band_eV": null, "below_conduction_band_eV": null}, {"charges": "-1/-2", "above_valence_band_eV": null, "below_conduction_band_eV": null}]}, "ground_state": {"method": "r²SCAN+rVV10", "program": "our DFT code", "energy_above_hull_meV_per_atom": 36, "magnetic_order": "none"}, "notes_on_the_results": {"notes": ["VASP then ran HSE06 on four of the defect's structures and on the perfect cell, with the atoms held. Those are the states that were stable in r²SCAN or might become so, and the hybrid hasn't tested any other charge. The valence-band top is the perfect cell's highest level, moved by r²SCAN's step from its k-point to the true top, and the gap of 1.2 eV is HSE06's by our DFT code.", "The study in r²SCAN has these doubts. At a charge of −1 the search missed a lower structure, that of the next charge, so its energy and levels aren't settled. That charge may be the lowest in mid-gap, so the energy there isn't settled. With the Fermi level at the conduction-band bottom, Mg on In's site and a distant vacancy of Mg together cost 1.0 eV less, so there this vacancy may turn into such a pair. The closed shell at a charge of −3 didn't come out stable, but may be, since in r²SCAN the size correction and the valence-band top's move to HSE06's come to over two thirds of its level's height. Whether a charge more positive than 0 is stable isn't known, since that turns on an energy that this method can't give. The hybrid ran only on its structures, so a level beside a charge of −1 isn't settled here either.", "As the Fermi level rises through the gap, the defect's charge seems to go from +1 to −1, then −2. (+1/−1) isn't settled: at a charge of 0, the search for a trapped hole found only one that has at most a quarter of its orbital on any one atom, and whose depth this method can't give. Such a carrier can still be a small polaron that one atom shares with its neighbours. By r²SCAN or r²SCAN+rVV10, with the self-interaction taken out, most that we examined had over two thirds of their orbital on seven atoms. Whatever that state's energy, the charges +1 and −1 cross 0.57 eV above the valence-band top and 0.59 eV below the conduction-band bottom, so the acceptor level is at least that deep. The charge of +1 may not be stable at all, since the state at a charge of 0 may lie lower. (−1/−2) isn't settled, and came out 1.06 eV above the valence-band top and 0.10 eV below the conduction-band bottom.", "Counting from the valence-band top, the study from r²SCAN+rVV10's energies, in the same gap, has (+1/−1) unsettled at 0.44 eV; (−1/−2) at 0.65 eV. Not all of that study's levels are settled.", "At a charge of −2, with one unpaired electron and 37% of the atoms' spin on one Se, its 4 nearest Se (at first 2.54 to 2.65 Å away) move by up to 0.7 Å inwards. At a charge of −1, one Se atom nearby moves 1.1 Å towards the site, and then has 1 Se at 2.42 Å, 1 Ag at 2.59 Å and 1 Mg at 2.62 Å, while one other Se atom moves 0.8 Å towards the site. At a charge of +1, one Se atom nearby moves 3.3 Å, into the empty site, and then has 3 Se at 2.46 to 2.61 Å.", "At a charge of +1 at least one starting structure didn't settle, or rearranged the whole cell, and is left out. At a charge of −1 or above, the vacancy's holes can bond the anions around it in many ways. So further starting structures brought those anions together, or moved one towards the empty site. The most promising new structures, if any, were also relaxed in r²SCAN+rVV10, and count where it finds them clearly lower. A still lower one isn't ruled out. That near the conduction-band bottom, and at so high a charge, (−1/−2) may not lie in the gap at all, given the error of the correction for the cell's size.", "At a charge of +1 it has in effect become Se on In's site beside a vacancy of Se. No barrier to that change was calculated, so a plain vacancy may persist, with other levels. Only the nearest neighbours are listed, so longer bonds may be left out."], "on_the_method": {"known_error": "This sort of defect wasn't checked systematically, but donors' levels deeper than 0.1 eV were 0.3 eV from measured ones on average, and anion vacancies' 0.5 eV."}}, "run_times": {"this_property": ["Our DFT code, r²SCAN single point, 2 runs (8 atoms): 10 s (48 k-points) and 22 s (200 k-points) on 4 vCPUs (AMD EPYC).", "Our DFT code, r²SCAN single point with band energies (8 atoms, 120 k-points, bands at 146 k-points): 12 s on 16 vCPUs (AMD EPYC).", "Our DFT code, r²SCAN single point with band energies (8 atoms, 120 k-points, bands at 21 k-points): 20 s on 4 vCPUs (AMD EPYC).", "Our DFT code, HSE06 single point with band energies (8 atoms, 80 k-points, bands at 1 k-point): 86 s on 16 vCPUs (AMD EPYC).", "Our DFT code, r²SCAN single point with band energies (8 atoms, 108 k-points, bands at 4 k-points): 17 s on 4 vCPUs (AMD EPYC).", "Our DFT code, r²SCAN DFPT Γ-point phonons, permittivity and Born charges with their ground state (8 atoms, 200 k-points, further k-points of its own for the field's response): 2.0 min on 16 vCPUs (AMD EPYC).", "pydefect, finite-size charge corrections, 40 runs: 2 to 3 s each on 4 vCPUs (AMD EPYC), summing to 93 s.", "Its runs, timed or not, include those on the perfect crystal, and the semilocal search for the defect's structures."]}}